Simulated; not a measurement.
{"formula": "Y4InN2S", "space_group": "P-6m2", "property": "optical response and colour of a metal", "method": {"name": "r²SCAN", "program": "dft", "known_error": "In our tests on 21 metals, its reflectance near 633 nm missed the measured one by 4 percentage points in the median, but by 19 to 28 in copper, TiN and AuAl₂, and in an earlier test by 38 in VN."}, "notes": ["The spectrum is that of independent particles, without local fields or spin–orbit coupling. The free electrons' damping isn't calculated, but taken as 0.1 eV. The transitions between bands are smeared by 0.1 eV, and their lifetimes, which would smooth peaks and dips, are left out.", "A reflectance is a flat surface's at normal incidence, and the colour is that of its mirror reflection in daylight. They and ε are means over polarisations. The film is free-standing and has that mean ε, and the sunlight is AM1.5G. The sphere is far smaller than the wavelength, and a value for a range is a mean over photon energy. The dip is the lowest clear local minimum from 390 to 750 nm, and its place is only rough.", "The lowest plasmon is taken as the first energy at which ε₁ rises through zero with an ε₂ under 2, or under 5 if that zero is sharp. The strongest peak of energy loss can lie far higher. Over 8 eV ε₁ often grazes zero, so the plasmon can be many eV wide, and another zero could have counted. Its energy hasn't been tested against measurement."], "structure": {"cell": {"a": 3.579, "c": 14.119}, "sites": [["Y", "2g", 0, 0, 0.3669], ["Y", "2h", "1/3", "2/3", 0.1805], ["In", "1a", 0, 0, 0], ["N", "2i", "2/3", "1/3", 0.2765], ["S", "1d", "1/3", "2/3", 0.5]], "relaxed_in": "r²SCAN", "starting_structure": "a calculated one from the Open Quantum Materials Database"}, "values": {"unscreened_plasma_energy_of_free_electrons_eV": 3.46, "least_unscreened_plasma_energy_over_polarisations_eV": 1.36, "polarisation_of_plasmon_and_onset": "across c", "lowest_plasmon_eV": 13.08, "interband_onset_eV": null, "reflectance_percent": {"450 nm": 37, "550 nm": 37, "633 nm": 38, "650 nm": 39}, "permittivity_at_633_nm": {"ε1": 4.1, "ε2": 7.7}, "dip_in_reflectance": {"wavelength_nm": 570, "reflectance_percent": 37}, "interband_ε2": {"0.5 eV": 14, "0.75 eV": 14, "1 eV": 13, "1.25 eV": 16, "1.5 eV": 8.1, "2 eV": 7.7, "3 eV": 4.4, "5 eV": 6.1}, "colour_CIELAB": {"L*": 68, "a*": -4, "b*": 1, "C*": 4}, "sunlight_absorbed_by_an_opaque_piece_percent": 54, "daylight_through_a_10_nm_film_percent": 40, "width_of_hyperbolic_range_eV": 0.0, "absorption_of_a_small_sphere_in_water_um2_per_um3": {"400 to 700 nm": 26, "700 to 1350 nm": 8.7}, "mean_interband_ε2_from_800_to_2500_nm": 13}, "ground_state": {"method": "r²SCAN", "program": "dft", "energy_above_hull_meV_per_atom": 63, "magnetic_order": "none"}, "notes_on_the_results": {"notes": ["The free electrons' plasma energy is 3.46 eV (4.1 across c and 1.4 along c). The plasmon is given for light polarised across c, where the crystal conducts best. That polarisation's ε₁ first rises through zero at 1.02 eV, but with an ε₂ of 20 that is too damped to count as a plasmon. The lowest zero that is sharp, or has little loss, is the plasmon at 13.08 eV.", "Up to 8 eV, the mean ε₂ of the transitions between bands has local peaks of 19 at 1.2 eV, 14 at 2.4 eV and 7.2 at 6.2 eV. For light polarised across c, the ε₂ of the transitions between bands is already over 1 at 0.3 eV, the lowest energy that is looked at, so no onset is given. A clear window, in which it stays under 1 just above the plasmon, is looked for only where the plasmon lies under 5 eV.", "At 633 nm, by axis, ε is −0.72 + 6.2i across c and 14 + 11i along c. Depending on the polarisation, it reflects 37% across c and 40% along c, a contrast of 3 points.", "Between 0.5 and 5 eV, a small sphere of it in water absorbs with its most prominent peak at 2.80 eV, where its cross-section for each volume is 40 μm² per μm³ and ε is −2.2 + 7.1i for the polarisation that absorbs most. The sphere's plasmon needs ε₁ near −3.5 and a small ε₂.", "From 1.09 eV to 2.05 eV, ε₁ is negative for one polarisation and positive for another, and that is the widest of several such stretches. But to count as hyperbolic it has to be larger in size than ε₂ in both, and no such range is 0.05 eV wide. Within that stretch it comes nearest at 1.44 eV, where ε is −9.9 + 11i across c and 13 + 5.5i along c."]}, "run_times": {"this_property": ["r²SCAN single point with independent-particle optics (8 atoms, 432 k-points, 104 bands, k·p interpolation between the k-points): 54 s on 4 vCPUs (AMD EPYC)."]}}